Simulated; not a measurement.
{"formula": "ScAgGe", "space_group": "P-62m", "property": "surface energy and work function", "of": {"face": "(0 0 0 1)", "terminations": ["Ag3Ge2, with Sc3Ge at 2.01 Å beneath it as cut", "Sc3Ge, with Ag3Ge2 at 2.01 Å beneath it as cut"]}, "method": {"name": "r²SCAN on a slab", "program": "dft", "known_error": "In our r²SCAN tests, work functions were 0.2 eV too low on average and up to 0.7 (37 faces of 16 crystals), and five elements' mean surface energies within 21% of measurement; compounds' are untested."}, "notes": ["The surface stress is rough: in our test on one face of a metal, it went from 0.8 to 1.9 N/m with the mesh and the thickness.", "The cut breaks 21.9 Sc–Ag (3.03 to 3.21 Å), 14.6 Sc–Ge (2.89 Å) and 7.3 Ag–Ge (2.67 Å) bonds per nm², for the two new faces together.", "The slab's two sides differ, so its energy and stress are their means, and any pair of numbers is in the order of the terminations.", "The slab is bare and stoichiometric. A learned potential (PET-OMat) chose its cut and starting positions, from which r²SCAN relaxed it, with its middle held. A reconstruction may have been missed, and no other thickness was tried."], "values": {"mean_surface_energy_J_per_m2": 1.69, "work_function_eV": [4.72, 3.85], "mean_tensile_surface_stress_averaged_over_directions_N_per_m": 1.1, "outer_atoms_move_out_from_slab_middle_A": [{"Ag": -0.07, "Ge": -0.08}, {"Sc": -0.13, "Ge": 0.32}]}, "structure": {"cell": {"a": 6.886, "c": 4.027}, "sites": [["Sc", "3f", 0.4163, 0, 0], ["Ag", "3g", 0.746, 0, 0.5], ["Ge", "1a", 0, 0, 0], ["Ge", "2d", "1/3", "2/3", 0.5]], "relaxed_in": "r²SCAN", "starting_structure": "a calculated one from the Materials Project", "slab": {"atoms": 27, "thickness_A": 12.1, "surface_cell": {"a": 6.89, "b": 6.89, "gamma": 120.0}}}, "ground_state": {"method": "r²SCAN", "program": "dft", "energy_above_hull_meV_per_atom": 0, "magnetic_order": "none"}, "run_times": {"this_property": ["The learned potential PET-OMat, first guess at the structure, which DFT may not use (9 atoms): 8 s on 4 vCPUs (AMD EPYC).", "The learned potential PET-OMat, screening and relaxations of candidate slabs, 3 runs (at most 112 atoms): from 25 s (1 face) to 4.6 min (11 faces) on 16 vCPUs, summing to 5.9 min.", "r²SCAN relaxation in a fixed cell, 5 runs (cell with vacuum): from 22 s (27 atoms, 36 k-points, 4 steps) to 4.1 min (54 atoms, 30 k-points, 6 steps) on 16 vCPUs (AMD EPYC), summing to 9.6 min.", "r²SCAN single point, 6 runs: from 31 s (27 atoms, 64 k-points, cell with vacuum) to 3.6 min (54 atoms, 56 k-points, cell with vacuum) on 16 vCPUs (AMD EPYC), summing to 11 min.", "r²SCAN single point, 3 runs (9 atoms): from 29 s (1,088 k-points) to 2.6 min (1,225 k-points) on 4 vCPUs (AMD EPYC), summing to 4.8 min.", "Together these used 7.4 vCPU-hours.", "These runs were for 5 cuts of its faces together."]}}